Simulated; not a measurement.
{"formula": "AgCrSe2", "space_group": "R3m", "property": "magnetic ordering temperature, exchange couplings and magnons", "method": {"name": "r²SCAN fit to collinear orders' energies, with a classical Monte Carlo", "program": "The DFT code and UppASD 6.0.2", "known_error": "On insulators in our tests, it came within a quarter of the measured ordering temperature for 8 of 17, and was mostly too high."}, "notes": ["The couplings are from the energies of collinear orders, with the relaxed crystal held. 14 runs were made, in cells of up to 16 atoms. The k-meshes have 60 to 128 points.", "The Curie–Weiss temperature is much rougher than an ordering temperature, and can have the wrong sign where couplings compete.", "A coupling's neighbours are the number of such pairs that an atom of its first site has, on average.", "With the same couplings, quantum spins S would have mean-field and Curie–Weiss temperatures (S + 1)/S times as large as these classical ones.", "For Cr, Mn, Fe and Ni, r²SCAN's couplings are about 1.2 to 2.2 times too strong (judging by Alaei et al., arXiv:2504.15764). Classical spins order too low, which partly hides that in the temperature.", "The remaining notes are on the crystal's structure and ground state.", "r²SCAN can choose the wrong magnetic order, or give one to a crystal that really has none."], "caution": "Some of these results are doubtful; see the notes after them.", "values": {"neel_temperature_K": 84, "mean_field_temperature_K": 224, "curie_weiss_temperature_K": 224, "model_keeps_the_order": true, "magnon_bandwidth_meV": 62, "mean_spins_with_what_they_induce_μB": {"Cr": 3.0}, "chief_couplings": [{"pair": "Cr–Cr", "distance_Å": 3.73, "neighbours": 6, "J_meV": 10.8}, {"pair": "Cr–Cr", "distance_Å": 6.46, "neighbours": 6, "J_meV": 0.7}, {"pair": "Cr–Cr", "distance_Å": 7.46, "neighbours": 6, "J_meV": -1.9}]}, "structure": {"cell": {"a": 3.73, "c": 21.102}, "sites": [["Ag", "3a", 0, 0, 0], ["Cr", "3a", 0, 0, 0.151], ["Se", "3a", 0, 0, 0.4169], ["Se", "3a", 0, 0, 0.8801]], "relaxed_in": "r²SCAN", "starting_structure": "a measured one from the Crystallography Open Database"}, "measured": ["The measured magnetic order is antiferromagnetic, cycloidal, with k = (0.037, 0.037, 3/2), at 1.5 K, by neutron diffraction, on a powder (Baenitz et al., arXiv:2109.02582, 2021).", "The measured Weiss temperature is 75 K, from the magnetic susceptibility, on a single crystal (Baenitz et al., arXiv:2109.02582, 2021).", "A real order can be non-collinear, or repeat over a longer distance than any of the few arrangements that are calculated.", "A measured Weiss temperature is the intercept of a fit, and depends on the range that is fitted and on the crystal field as well as on the exchange."], "ground_state": {"method": "r²SCAN", "program": "dft", "energy_above_hull_meV_per_atom": 0, "magnetic_order": "antiferromagnetic"}, "notes_on_the_results": {"notes": ["They are fitted to E = −Σ J e·e over pairs of unit vectors, so a positive J favours parallel spins. There are 4 couplings, out to 7.5 Å, which take in those of longer bonds. Of the couplings, 1 is too small to tell from none, and taken as none. The fit misses the energies by 0.86 meV per spin, where those energies span 48 meV per spin. So large a misfit could hide weak couplings that matter, so the results are rough.", "All of one atom's couplings add up to: Cr +57.9 meV.", "In the model this order is stable against every small turn, so no spiral, canting or other order lies lower.", "Its layers or chains are hardly coupled, or their couplings cancel, and a lone layer or chain of such spins never quite orders. So the Monte Carlo's figure is only an estimate: the temperature at which the order spreads across the finite sample that was simulated, or across one of its layers. Whether and where the real crystal orders would depend on its anisotropy and on quantum fluctuations, which are left out.", "The magnons are from linear spin-wave theory without anisotropy, and a softer mode lies below the long waves, so no speed is given for them.", "The remaining notes are on the crystal's structure and ground state.", "Learned potentials relaxed some other structures of this formula and put them higher, and DFT didn't calculate them, so one may still be lower.", "Without a U, the gap in r²SCAN of a compound with moments on an open d shell can be several times too narrow."]}, "run_times": {"this_property": ["r²SCAN single point, 6 runs (8 atoms, spin-polarised): from 10 s (128 k-points) to 35 s (120 k-points) on 4 vCPUs, summing to 2.4 min.", "r²SCAN single point, 8 runs (16 atoms, spin-polarised): from 14 s (60 k-points) to 52 s (81 k-points) on 16 vCPUs (AMD EPYC), summing to 3.7 min.", "UppASD, classical Heisenberg Monte Carlo temperature scan with the model's ground state and spin waves (2 spins and 18 couplings per cell, supercells of some thousands of spins): 26 s on 16 vCPUs (Intel Xeon).", "Together these used 75 vCPU-minutes."]}}